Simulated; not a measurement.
{"formula": "CuAl6Si2", "space_group": "P-62m", "property": "optical response and colour of a metal", "method": {"name": "r²SCAN", "program": "dft", "known_error": "In our tests on 21 metals, its reflectance near 633 nm missed the measured one by 4 percentage points in the median, but by 19 to 28 in copper, TiN and AuAl₂, and in an earlier test by 38 in VN."}, "notes": ["The spectrum is that of independent particles, without local fields or spin–orbit coupling. The free electrons' damping isn't calculated, but taken as 0.1 eV. The transitions between bands are smeared by 0.1 eV, and their lifetimes, which would smooth peaks and dips, are left out.", "A reflectance is a flat surface's at normal incidence, and the colour is that of its mirror reflection in daylight. They and ε are means over polarisations. The film is free-standing and has that mean ε, and the sunlight is AM1.5G. The sphere is far smaller than the wavelength, and a value for a range is a mean over photon energy. The dip is the lowest clear local minimum from 390 to 750 nm, and its place is only rough.", "The lowest plasmon is taken as the first energy at which ε₁ rises through zero with an ε₂ under 2, or under 5 if that zero is sharp. The strongest peak of energy loss can lie far higher. Over 8 eV ε₁ often grazes zero, so the plasmon can be many eV wide, and another zero could have counted. Its energy hasn't been tested against measurement."], "structure": {"cell": {"a": 6.544, "c": 3.767}, "sites": [["Cu", "1a", 0, 0, 0], ["Al", "3f", 0.3915, 0, 0], ["Al", "3g", 0.7514, 0, 0.5], ["Si", "2d", "1/3", "2/3", 0.5]], "relaxed_in": "r²SCAN", "starting_structure": "a calculated one from the Alexandria database"}, "values": {"unscreened_plasma_energy_of_free_electrons_eV": 6.73, "least_unscreened_plasma_energy_over_polarisations_eV": 6.12, "polarisation_of_plasmon_and_onset": "along c", "lowest_plasmon_eV": 17.01, "interband_onset_eV": null, "reflectance_percent": {"450 nm": 77, "550 nm": 71, "633 nm": 72, "650 nm": 72}, "permittivity_at_633_nm": {"ε1": -17, "ε2": 45}, "dip_in_reflectance": {"wavelength_nm": 580, "reflectance_percent": 70}, "interband_ε2": {"0.5 eV": 141, "0.75 eV": 101, "1 eV": 67, "1.25 eV": 59, "1.5 eV": 51, "2 eV": 44, "3 eV": 22, "5 eV": 3.8}, "plasmonic_quality_−ε1/ε2_at_633_nm": 0.38, "colour_CIELAB": {"L*": 88, "a*": 1, "b*": -4, "C*": 4}, "sunlight_absorbed_by_an_opaque_piece_percent": 24, "daylight_through_a_10_nm_film_percent": 8, "width_of_hyperbolic_range_eV": 0.0, "absorption_of_a_small_sphere_in_water_um2_per_um3": {"400 to 700 nm": 5.9, "700 to 1350 nm": 2.3}, "mean_interband_ε2_from_800_to_2500_nm": 79}, "ground_state": {"method": "r²SCAN", "program": "dft", "energy_above_hull_meV_per_atom": 124, "magnetic_order": "none"}, "notes_on_the_results": {"notes": ["The free electrons' plasma energy is 6.73 eV (6.1 across c and 7.8 along c). The plasmon is given for light polarised along c, where the crystal conducts best. That polarisation's ε₁ first rises through zero at 2.18 eV, but with an ε₂ of 23 that is too damped to count as a plasmon. The lowest zero that is sharp, or has little loss, is the plasmon at 17.01 eV.", "For light polarised along c, the ε₂ of the transitions between bands is already over 1 at 0.3 eV, the lowest energy that is looked at, so no onset is given. A clear window, in which it stays under 1 just above the plasmon, is looked for only where the plasmon lies under 5 eV.", "At 633 nm, depending on the polarisation, it reflects 74% across c and 67% along c, a contrast of 7 points.", "The absorption of a small sphere of it in water has no strong, clear peak between 0.5 and 5 eV, but rises to 39 μm² per μm³ by 5 eV. The sphere's plasmon needs ε₁ near −3.5 and a small ε₂.", "From 2.19 eV to 2.50 eV, ε₁ is negative for one polarisation and positive for another. But to count as hyperbolic it has to be larger in size than ε₂ in both, and no such range is 0.05 eV wide. Within that stretch it comes nearest at 2.32 eV, where ε is −33 + 39i across c and 5.9 + 30i along c."]}, "run_times": {"this_property": ["r²SCAN single point with independent-particle optics (9 atoms, 588 k-points, 67 bands, k·p interpolation between the k-points): 1.9 min on 4 vCPUs (Intel Xeon)."]}}